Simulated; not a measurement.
{"formula": "Pb2(VO)3(SeO3)5", "space_group": "Pnma", "property": "a calculation that gave no result", "of": "relaxed structure and ground state", "method": {"name": "BEEF-vdW", "program": "VASP 6.6.1", "in_general": "The crystal is relaxed with density functional theory in VASP, a plane-wave PAW code, using BEEF-vdW, a nonlocal van der Waals functional that was trained on molecules, solids and surfaces, with spin. DFT starts from a learned potential's guess (PET-MAD or PET-OMat) where that lies near the starting structure, and from the starting structure too where the guess goes far. A few collinear magnetic orders are tried wherever a moment survives, and the relaxation keeps the starting symmetry unless such an order lowers it. All this is at 0 K, for perfectly ordered crystals, without zero-point energy, spin–orbit coupling or a Hubbard U. VASP gives the energies, forces and stresses, and our own optimiser moves the atoms and the cell, with the stress corrected for the finite cutoff."}, "notes": ["Its times may leave out other runs that it had begun."], "structure": {"relaxed_in": null, "starting_structure": "a measured one from the Crystallography Open Database", "before_relaxation": {"space_group": "Pnma", "cell": {"a": 17.013, "b": 10.71, "c": 9.059}, "sites": [["Pb", "4c", 0.1918, 0.25, 0.1327], ["Pb", "4c", 0.2823, 0.25, 0.644], ["V", "4c", 0.4787, 0.25, 0.5202], ["V", "8d", 0.1573, 0.5075, 0.4729], ["Se", "4c", 0.0622, 0.25, 0.6052], ["Se", "8d", 0.0455, 0.0188, 0.1835], ["Se", "8d", 0.1869, 0.519, 0.8268], ["O", "4c", 0.0421, 0.25, 0.7823], ["O", "4c", 0.4294, 0.25, 0.3704], ["O", "8d", 0.058, 0.1164, 0.0352], ["O", "8d", 0.0869, 0.605, 0.4687], ["O", "8d", 0.0887, 0.6137, 0.1181], ["O", "8d", 0.1191, 0.0821, 0.2867], ["O", "8d", 0.1292, 0.1309, 0.6037], ["O", "8d", 0.2156, 0.5633, 0.6531], ["O", "8d", 0.2422, 0.6227, 0.9207], ["O", "8d", 0.2488, 0.6019, 0.3646]]}}, "notes_on_the_results": {"notes": ["It was stopped before it finished."]}, "run_times": {"this_calculation": ["The learned potential PET-OMat, first guess at the structure, which DFT may not use (112 atoms): 21 s on 4 vCPUs (AMD EPYC).", "VASP, BEEF-vdW single point (112 atoms, 4 k-points, spin-polarised, light settings): 57 min on 32 vCPUs (Intel Xeon).", "The learned potential PET-OMat, finite-difference Hessian to precondition DFT's relaxation (112 atoms): 37 s on 4 vCPUs (AMD EPYC).", "VASP, BEEF-vdW relaxation, unfinished (112 atoms, 4 k-points, spin-polarised): 10 h on 32 vCPUs (Intel Xeon).", "Together these used 351 vCPU-hours."]}}